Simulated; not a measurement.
{"formula": "RuRh4Pt5", "space_group": "P4/mmm", "property": "Mössbauer parameters", "of": {"nucleus": "99Ru"}, "method": {"name": "r²SCAN", "program": "dft", "known_error": "In our tests its isomer shifts missed 11 measured ones by 0.06 mm/s on average, of a range of 1.9."}, "notes": ["The parameters are for atoms at rest. Velocities are for the γ ray of 89.4 keV. The coupling is eQVzz, for the excited level's tabulated quadrupole moment Q of +231 mb (Stone, IAEA, INDC(NDS)-0833, 2021).", "The hyperfine field rests on the calculated magnetic order, leaves out its orbital and dipolar parts, which can be as large, and isn't given as a value. In our tests on two oxides, with parallel spins, it was 0.9 and 2.9 times the measured one.", "The isomer shift is against Ru metal, from the density at the nucleus by a straight line that is fitted to the measured shifts of 11 sites. Four of those are complex ions, which we calculated in salts of our own choice. We haven't compared this nucleus's calculated couplings with measured ones.", "Spin–orbit coupling is left out, which can move the gradients at and beside Pt. In our tests it moved some heavy elements' by next to nothing, and Bi's in Bi₂Se₃ by over half.", "The gradients are those of the magnetic state, whose order, uneven filling of the orbitals or slight distortion can give a site a gradient or an asymmetry that the structure's symmetry forbids."], "caution": "The crystal's structure or ground state is in some doubt; see the notes after the results.", "structure": {"cell": {"a": 2.733, "c": 19.388}, "sites": [["Ru", "1a", 0, 0, 0], ["Rh", "2g", 0, 0, 0.2001], ["Rh", "2g", 0, 0, 0.3997], ["Pt", "1d", 0.5, 0.5, 0.5], ["Pt", "2h", 0.5, 0.5, 0.0981], ["Pt", "2h", 0.5, 0.5, 0.2998]], "relaxed_in": "r²SCAN", "starting_structure": "a calculated one from the Alexandria database"}, "values": {"sites": {"Ru": {"isomer_shift_mm_per_s": -0.26, "quadrupole_coupling_mm_per_s": -0.06, "Vzz_1e21_V_per_m2": -0.77, "asymmetry": 0, "Vzz_axis": "along c", "contact_hyperfine_field_T": null}}}, "ground_state": {"method": "r²SCAN", "program": "dft", "energy_above_hull_meV_per_atom": 26, "magnetic_order": "ferromagnetic", "kind_of_order_is_decided_in_this_method": false}, "notes_on_the_results": {"notes": ["At Ru the calculation gives a contact hyperfine field of +2.6 T, counted as positive along the crystal's net spin moment.", "By Löwdin's projections, Ru's d orbitals hold 7.21 electrons, and dxy + dx²−y² − (dxz + dyz)/2 − dz² is +0.01, with z along the axis of Vzz. These counts move charge from anions to cations, so they compare only between sites with like neighbours, and to about 0.03 electron. A positive imbalance makes Vzz more positive, but uneven p orbitals, which aren't counted, often outweigh it.", "The remaining notes are on the crystal's structure and ground state.", "The magnetic order is undecided, since the lowest states are too close to rank with confidence. DFT often gives a metal weak moments that the real one lacks, so this one's may not be real.", "The ground state leaves out spin–orbit coupling, which is strong on Rh, and can change or remove the moments, and with them the order and any gap."]}, "run_times": {"this_property": ["r²SCAN single point with electric field gradients, 2 runs (10 atoms, spin-polarised): 1.7 min (1,296 k-points) and 2.9 min (2,646 k-points) on 16 vCPUs (AMD EPYC).", "r²SCAN single point (10 atoms, 676 k-points, spin-polarised): 29 s on 16 vCPUs (AMD EPYC).", "Together these used 81 vCPU-minutes."]}}